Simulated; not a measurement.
{"formula": "Sb2S3", "space_group": "C2/m", "property": "point defect", "of": {"defect": "S vacancy", "site": ["S", "4i", 0.4263, 0, 0.6556]}, "method": {"name": "r²SCAN+rVV10 supercell at one k-point, searched from several starting structures in PBEsol, corrected for its size, and set against HSE06's band edges", "program": "VASP 6.6.1, with our DFT code for the band edges and the permittivity, and pydefect 0.10.1 for the correction", "known_error": "Seven anion vacancies' levels were 0.6 eV from measured ones on average; formation energies were 0.5 eV off for Schottky and Frenkel pairs, nearly all in halides, and a like calculation of neutral oxygen vacancies was 0.8 eV off."}, "notes": ["Charges from +2 to 0 were calculated, in a supercell of 50 atoms whose images lie 11.2 Å apart. There, at one mean-value k-point, away from Γ, VASP relaxed nine defect structures with PBEsol, and then, with r²SCAN+rVV10, the best at each charge that the defect held. A relaxation stops, often at its first step in the second functional, once it is predicted to gain under 4 meV more in the first or 8 meV in the second, and that gain is counted. One that runs out of steps may have up to 50 meV left. The size correction (after Kumagai and Oba) uses a static permittivity of 9 to 70 by axis. Of three sites it is on the one that is lowest at a charge of +2, by 0.15 and 0.71 eV in PBEsol. Its other charges were started only there, and on another site its levels may differ.", "The remaining notes are on the crystal's structure and ground state.", "The gap in r²SCAN+rVV10 is typically 20 to 30% too narrow, by our tests."], "caution": "Some of these results are doubtful; see the notes after them.", "structure": {"cell": {"a": 13.762, "b": 3.805, "c": 11.176, "beta": 80.95}, "sites": [["Sb", "4i", 0.1284, 0, 0.4894], ["Sb", "4i", 0.2847, 0, 0.8319], ["S", "4i", 0.1342, 0, 1.0729], ["S", "4i", 0.2925, 0, 0.3682], ["S", "4i", 0.4263, 0, 0.6556]], "relaxed_in": "r²SCAN+rVV10", "starting_structure": "a guess, made by putting other elements into a known structure and scaling its cell"}, "values": {"host_band_gap_eV": 1.61, "stable_charges": null, "transition_levels": [{"charges": "+2/+1", "above_valence_band_eV": null, "below_conduction_band_eV": null}], "formation_energy_with_fermi_level_at_valence_band_top_eV": {"+2": -0.83, "+1": null}, "formation_energy_with_fermi_level_in_mid_gap_eV": 0.77, "growth_for_these_energies": {"favours_the_defect": "most", "chemical_potentials_from_elements_at_0_K_eV": {"S": -0.39}, "in_equilibrium_with": ["solid SbS (structure by analogy)"]}, "opposite_growth": {"chemical_potentials_from_elements_at_0_K_eV": {"S": -0.21}, "in_equilibrium_with": ["solid SbS₂ (structure by analogy)"], "adds_to_formation_energy_eV": 0.18}}, "ground_state": {"method": "r²SCAN+rVV10", "program": "our DFT code", "energy_above_hull_meV_per_atom": 50, "magnetic_order": "none"}, "notes_on_the_results": {"notes": ["Aligned by the mean electrostatic potential, HSE06's valence-band top lies 0.23 eV below r²SCAN+rVV10's, and its conduction-band bottom 0.16 eV above r²SCAN+rVV10's, whose gap is 1.21 eV with the supercell's settings. These values leave out spin–orbit coupling, which narrows the ground state's gap by 0.04 eV. Unless it is said below, a deep level stays put while those edges move, so its depth changes by that edge's shift.", "The level (+2/+1) isn't settled: at a charge of +1, the search for a trapped electron found only one that has at most a quarter of its orbital on any one atom, and whose depth this method can't give. Whatever that state's energy, the charges +2 and 0 cross 1.02 eV above the valence-band top and 0.59 eV below the conduction-band bottom.", "At a charge of +2, its 3 nearest Sb (at first 2.54 to 2.68 Å away) move by 0.2 to 0.7 Å outwards. At a charge of 0, its 3 nearest Sb (at first 2.54 to 2.68 Å away) move by up to 0.2 Å outwards and 0.6 Å inwards.", "No run was made at a negative charge, since the search stops where PBEsol shows no level of the defect's own for more electrons, so such a state isn't ruled out.", "These further numbers aren't settled. A state at a charge of +1 isn't counted, since a carrier might trap itself more deeply. If it is counted, then by r²SCAN+rVV10's own states, at +2, +1 and 0, the metastable (+2/+1) lies 0.29 eV below the conduction-band bottom. At a charge of +1 the search for a trapped electron found one that is bound by 0.27 eV, but only 19% of it lies on its leading atom. The distortion that traps the electron costs 0.61 eV, so that its light would peak at 0.73 eV.", "With the Fermi level at the conduction-band bottom, Sb on S's site and a distant vacancy of Sb together cost 2.4 eV less, so there this vacancy may turn into such a pair. A separate search, for the crystal's doping limits, found this defect lower, with a formation energy at the valence-band top of 3.71 eV at a charge of −2, though perhaps on another site. So a stable charge or a level may be missing or wrong here. Whether a charge more negative than +1 is stable isn't known, since that turns on an energy that this method can't give.", "These numbers aren't settled, and are only for information. The charges that came out stable are +2 and 0. With the Fermi level at the valence-band top, the formation energy came out at 0.76 eV or less at a charge of +1 and 1.21 eV at 0. A bound isn't a run's energy, but that of the next charge with a weakly bound carrier added. Counted from the valence-band top, the runs put the level (+2/0) at 1.02 eV.", "With the Fermi level less than 0.42 eV above the valence-band top its energy is below zero, so it would form until it had pushed the Fermi level back.", "The remaining notes are on the crystal's structure and ground state.", "The crystal's relaxation moved far from the starting structure.", "Started from a learned potential's guess instead, DFT relaxes the crystal into another form, with space group C2/m and 26.08 Å³ per atom, which is 12 meV per atom lower.", "The crystal lies 50 meV per atom above another structure of this formula, one from the Materials Project in space group Pnma."]}, "run_times": {"this_property": ["Our DFT code, r²SCAN single point, 2 runs (10 atoms): 7 s (36 k-points) and 14 s (144 k-points) on 4 vCPUs (AMD EPYC).", "Our DFT code, r²SCAN single point with band energies (10 atoms, 36 k-points, bands at 98 k-points): 6 s on 16 vCPUs (AMD EPYC).", "Our DFT code, r²SCAN single point with band energies, 2 runs (10 atoms, 36 k-points): 9 s (bands at 15 k-points) and 12 s (bands at 31 k-points) on 4 vCPUs (AMD EPYC).", "Our DFT code, HSE06 single point with band energies (10 atoms, 60 k-points, bands at 3 k-points): 2.5 min on 16 vCPUs (AMD EPYC).", "Our DFT code, r²SCAN single point with band energies (10 atoms, 96 k-points, bands at 4 k-points): 12 s on 4 vCPUs (Intel Xeon).", "Our DFT code, r²SCAN DFPT Γ-point phonons, permittivity and Born charges with their ground state (10 atoms, 96 k-points, further k-points of its own for the field's response): 47 s on 16 vCPUs (AMD EPYC).", "Our DFT code, r²SCAN DFPT Γ-point phonons with their ground state (10 atoms, 405 k-points): 82 s on 16 vCPUs (AMD EPYC).", "pydefect, finite-size charge corrections, 12 runs: 2 to 7 s each on 4 vCPUs, summing to 39 s.", "Its runs, timed or not, include those on the perfect crystal, and any on an element, but not those behind its hull of competing phases."]}}